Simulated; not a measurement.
{"formula": "Sc2Rh5SiB2", "space_group": "P4/mbm", "property": "optical response and colour of a metal", "method": {"name": "r²SCAN", "program": "dft", "known_error": "In our tests on 21 metals, its reflectance near 633 nm missed the measured one by 4 percentage points in the median, but by 19 to 28 in copper, TiN and AuAl₂, and in an earlier test by 38 in VN."}, "notes": ["The spectrum is that of independent particles, without local fields or spin–orbit coupling. The free electrons' damping isn't calculated, but taken as 0.1 eV. The transitions between bands are smeared by 0.1 eV, and their lifetimes, which would smooth peaks and dips, are left out.", "A reflectance is a flat surface's at normal incidence, and the colour is that of its mirror reflection in daylight. They and ε are means over polarisations. The film is free-standing and has that mean ε, and the sunlight is AM1.5G. The sphere is far smaller than the wavelength, and a value for a range is a mean over photon energy. The dip is the lowest clear local minimum from 390 to 750 nm, and its place is only rough.", "The lowest plasmon is taken as the first energy at which ε₁ rises through zero with an ε₂ under 2, or under 5 if that zero is sharp. The strongest peak of energy loss can lie far higher. Over 8 eV ε₁ often grazes zero, so the plasmon can be many eV wide, and another zero could have counted. Its energy hasn't been tested against measurement."], "caution": "Some of these results are doubtful; see the notes after them.", "structure": {"cell": {"a": 9.106, "c": 3.105}, "sites": [["Sc", "4g", 0.1745, 0.6745, 0], ["Rh", "2c", 0, 0.5, 0.5], ["Rh", "8j", 0.071, 0.2123, 0.5], ["Si", "2a", 0, 0, 0], ["B", "4g", 0.3759, 0.8759, 0]], "relaxed_in": "r²SCAN", "starting_structure": "a calculated one from the Materials Cloud three-dimensional crystals database, as copied in the data set Massive Atomic Diversity"}, "values": {"unscreened_plasma_energy_of_free_electrons_eV": 3.21, "least_unscreened_plasma_energy_over_polarisations_eV": 1.39, "polarisation_of_plasmon_and_onset": "along c", "lowest_plasmon_eV": 16.29, "interband_onset_eV": null, "reflectance_percent": {"450 nm": 43, "550 nm": 48, "633 nm": 47, "650 nm": 47}, "permittivity_at_633_nm": {"ε1": 7.3, "ε2": 18}, "dip_in_reflectance": {"wavelength_nm": 420, "reflectance_percent": 41}, "interband_ε2": {"0.5 eV": 47, "0.75 eV": 35, "1 eV": 26, "1.25 eV": 20, "1.5 eV": 20, "2 eV": 17, "3 eV": 13, "5 eV": 12}, "colour_CIELAB": {"L*": 75, "a*": -4, "b*": 4, "C*": 6}, "sunlight_absorbed_by_an_opaque_piece_percent": 48, "daylight_through_a_10_nm_film_percent": 24, "width_of_hyperbolic_range_eV": 0.0, "absorption_of_a_small_sphere_in_water_um2_per_um3": {"400 to 700 nm": 13, "700 to 1350 nm": 5.5}, "mean_interband_ε2_from_800_to_2500_nm": 28}, "ground_state": {"method": "r²SCAN", "program": "dft", "energy_above_hull_meV_per_atom": 0, "magnetic_order": "none"}, "notes_on_the_results": {"notes": ["The free electrons' plasma energy is 3.21 eV (1.4 across c and 5.2 along c). The plasmon is given for light polarised along c, where the crystal conducts best. That polarisation's ε₁ first rises through zero at 1.69 eV, but with an ε₂ of 14 that is too damped to count as a plasmon. The lowest zero that is sharp, or has little loss, is the plasmon at 16.29 eV.", "Up to 8 eV, the mean ε₂ of the transitions between bands has a local peak of 15 at 4.2 eV. For light polarised along c, the ε₂ of the transitions between bands is already over 1 at 0.3 eV, the lowest energy that is looked at, so no onset is given. A clear window, in which it stays under 1 just above the plasmon, is looked for only where the plasmon lies under 5 eV.", "At 633 nm, depending on the polarisation, it reflects 50% across c and 40% along c, a contrast of 10 points.", "The absorption of a small sphere of it in water has no strong, clear peak between 0.5 and 5 eV, but rises to 39 μm² per μm³ by 5 eV. The sphere's plasmon needs ε₁ near −3.5 and a small ε₂.", "From 0.3 eV, the lowest energy that is looked at, to 1.69 eV, ε₁ is negative for one polarisation and positive for another, and that is the widest of several such stretches. But to count as hyperbolic it has to be larger in size than ε₂ in both, and no such range is 0.05 eV wide. Within that stretch it comes nearest at 0.36 eV, where ε is 37 + 45i across c and −150 + 90i along c.", "Its free electrons move almost only along one direction. Such a metal often opens a gap by a Peierls distortion, which needs a larger cell or less symmetry than the relaxation allows."]}, "run_times": {"this_property": ["r²SCAN single point with independent-particle optics (20 atoms, 224 k-points, 152 empty bands): 28 min on 16 vCPUs (AMD EPYC)."]}}